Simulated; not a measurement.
{"formula": "Tl2ReO2F4", "space_group": "C2/m", "property": "band gap", "method": {"name": "HSE06, without phonons or spin–orbit coupling", "program": "dft", "known_error": "In our one test on a magnet of a 4d or 5d metal HSE06's gap was about 2 eV wider than the measured one, and in 44 magnetic insulators of 3d metals it missed by 0.7 eV on average."}, "notes": ["Whether the gap is direct is judged in the zone of the magnetic cell, which is twice as large as the crystal's primitive cell and folds its bands.", "Spin–orbit coupling, which is left out, may narrow this gap.", "In our tests on 202 insulators with thallium, it took 0.15 eV off the gap in the median, and up to 1.0.", "Excitations within a partly filled d shell can absorb light far below this gap.", "An atomic sphere holds only a third to three quarters of a 4d or 5d ion's spin.", "The remaining notes are on the crystal's structure and ground state.", "The magnetic orders were compared without spin–orbit coupling, which is strong on Re, and can change which is lowest.", "r²SCAN+rVV10 can choose the wrong magnetic order, or give one to a crystal that really has none."], "caution": "The crystal's structure or ground state is in some doubt; see the notes after the results.", "structure": {"cell": {"a": 10.273, "b": 5.914, "c": 4.706, "beta": 92.17}, "sites": [["Tl", "4i", 0.3264, 0, 0.689], ["Re", "2a", 0, 0, 0], ["O", "4i", 0.145, 0, 0.217], ["F", "8j", 0.0736, 0.2398, 0.7721]], "relaxed_in": "r²SCAN+rVV10", "starting_structure": "a calculated one, made by putting other elements into a structure from the Materials Project or the Crystallography Open Database and relaxing it with the learned potential PET-OMat"}, "values": {"band_gap_eV": 3.22, "gap_type": "indirect", "least_direct_gap_eV": 3.29, "band_gap_with_spin_orbit_eV": null, "sizes_of_the_largest_moments_within_atomic_spheres_μB": {"Re": 0.45}}, "ground_state": {"method": "r²SCAN+rVV10", "program": "dft", "energy_above_hull_meV_per_atom": 28, "band_gap_eV": 1.83, "band_gap_with_spin_orbit_eV": 1.71, "magnetic_order": "antiferromagnetic"}, "notes_on_the_results": {"notes": ["HSE06 with spin–orbit coupling isn't set up here for magnets. The change that the coupling makes in r²SCAN+rVV10 would leave a gap of 3.10 eV, but what it does to this partly filled shell there needn't hold in HSE06.", "The remaining notes are on the crystal's structure and ground state.", "The crystal's strongest bonds, judged by their lengths, formed layers before its relaxation, and now form a three-dimensional network."]}, "run_times": {"this_property": ["HSE06 single point with band energies (18 atoms, 24 k-points, bands at 4 k-points, spin-polarised): 69 s on 16 vCPUs (Intel Xeon)."]}}